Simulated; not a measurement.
{"formula": "Si2(CN2)N2", "space_group": "Aea2", "property": "point defect", "of": {"defect": "Co on Si's site"}, "method": {"name": "HSE06 supercell at one k-point, with the atoms relaxed from where r²SCAN left them after a search in PBEsol, and corrected for its size", "program": "VASP 6.6.1, with our DFT code for the band gap and the permittivities, and pydefect 0.10.1 for the correction", "known_error": "Twelve levels of V to Ni in five semiconductors, none an oxide or halide, lay 0.2 eV too near the valence band on average and up to 0.75; those tests had no relaxation in the hybrid."}, "notes": ["Charges from +3 to −3 were calculated, in a supercell of 84 atoms whose images lie 10.9 Å apart. There, at one mean-value k-point, away from Γ, VASP relaxed 55 defect structures with PBEsol, and then, with r²SCAN, the best at each charge that the defect held. A relaxation stops, often at its first step in the second functional, once it is predicted to gain under 4 meV more in the first or 8 meV in the second, and that gain is counted. One that runs out of steps may have up to 50 meV left. The size correction (after Kumagai and Oba) uses a static permittivity of 4.9 to 8.8 by axis.", "The remaining notes are on the crystal's structure and ground state.", "The gap in r²SCAN is typically 20 to 30% too narrow, by our tests."], "caution": "Some of these results are doubtful; see the notes after them.", "structure": {"cell": {"a": 5.469, "b": 13.925, "c": 4.85}, "sites": [["Si", "8b", 0.0971, 0.2023, 0], ["C", "4a", 0, 0, 0.0489], ["N", "8b", 0.0286, 0.0856, 0.0551], ["N", "8b", 0.1257, 0.2281, 0.6543]], "relaxed_in": "r²SCAN", "starting_structure": "a calculated one from the Materials Project"}, "values": {"stable_charges": null, "transition_levels": null}, "ground_state": {"method": "r²SCAN", "program": "our DFT code", "energy_above_hull_meV_per_atom": 85, "magnetic_order": "none"}, "notes_on_the_results": {"notes": ["VASP then relaxed the perfect cell and six of the defect's structures in HSE06, on the same lattice. The perfect cell's atoms moved by up to 0.02 Å, which gained 0.03 eV, and the defect's structures were given the same moves beforehand. The valence-band top is the perfect cell's highest level, moved by r²SCAN's step from its k-point to the true top. The gap of 5.79 eV is HSE06's by our DFT code on r²SCAN's structure, plus the 0.02 eV by which relaxing widened it at the cell's k-point.", "With r²SCAN, VASP also ran the states that are stable or nearly so in a larger supercell, of 168 atoms whose images lie 13.9 Å apart, but at a charge of +2, a carrier that was held in the first cell didn't stay localised there. So they all keep the first cell's energies, of which that state's is less sure than usual.", "Its levels in HSE06 aren't settled, since not every run finished soundly.", "Counting from the valence-band top, the study from r²SCAN's energies, in HSE06's gap of 5.77 eV on r²SCAN's structure, has (+2/+1) at 0.04 eV; (+1/0) at 0.55 eV; (0/−1) at 1.57 eV; (−1/−2) at 3.21 eV. Not all of that study's levels are settled.", "These further numbers aren't settled. By HSE06's own states, at +1, 0, −1, −2 and −3, (0/−1) lies 0.94 eV above the valence-band top, and (−1/−2) lies 2.76 eV above the valence-band top."]}, "run_times": {"this_property": ["Our DFT code, r²SCAN single point (14 atoms, 75 k-points): 8 s on 4 vCPUs (AMD EPYC).", "Our DFT code, HSE06 single point with band energies (14 atoms, 36 k-points, bands at 5 k-points): 26 s on 16 vCPUs (AMD EPYC).", "Our DFT code, r²SCAN single point with band energies (14 atoms, 144 k-points, bands at 4 k-points): 12 s on 4 vCPUs (AMD EPYC).", "Our DFT code, r²SCAN DFPT Γ-point phonons, permittivity and Born charges with their ground state (14 atoms, 75 k-points, 75-point k-mesh for the density and further k-points of its own for the field's response): 12 s on 16 vCPUs (AMD EPYC).", "pydefect, finite-size charge corrections, 68 runs: 1 to 4 s each on 4 vCPUs, summing to 2.4 min.", "Its runs, timed or not, include those on the perfect crystal, and the semilocal search for the defect's structures."]}}